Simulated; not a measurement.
{"formula": "BaU2S5", "space_group": "P2_1/c", "property": "electric field gradients and quadrupole couplings", "method": {"name": "r²SCAN", "program": "dft", "known_error": "In our tests on 74 crystals, none a known magnet or with a U, 83 quadrupole couplings lay typically 10% from the measured ones, but small ones can be far off, and in four salts with nearly degenerate d orbitals Fe's Mössbauer splittings were mostly 1.6 to 3 times too large."}, "notes": ["The gradients are for atoms at rest. Vzz is the tensor's principal value of largest size. A coupling is the size of eQVzz/h, for the isotope's tabulated quadrupole moment Q (Stone, IAEA, INDC(NDS)-0833, 2021). A site's number counts its element's sites in the structure's order.", "Spin–orbit coupling is left out, which can move the gradients at and beside U. In our tests it moved some heavy elements' by next to nothing, and Bi's in Bi₂Se₃ by over half.", "The gradients are those of the magnetic state, whose order, uneven filling of the orbitals or slight distortion can give a site a gradient or an asymmetry that the structure's symmetry forbids. Where it makes a site's atoms differ, the largest is given. An NQR line leaves out the hyperfine field of that order, which would split it.", "The remaining notes are on the crystal's structure and ground state.", "A partly filled 5f shell has several states in r²SCAN, and a calculation can end in one that is up to 0.1 eV per atom above the lowest, with another gap and another ranking of the magnetic orders.", "The ground state's moments on uranium are the spins alone, without the orbital moments that spin–orbit coupling brings. The real moments on uranium, and their order, may be quite different, or they may vanish.", "r²SCAN puts the filled 5f levels of uranium too high and the empty ones too low, so the real gap may be much wider than r²SCAN's.", "r²SCAN can choose the wrong magnetic order, or give one to a crystal that really has none."], "caution": "Some of these results are doubtful; see the notes after them.", "structure": {"cell": {"a": 8.502, "b": 7.601, "c": 11.88, "beta": 90.63}, "sites": [["Ba", "4e", 0.0089, 0.054, 0.3316], ["U", "4e", 0.2546, 0.5638, 0.4932], ["U", "4e", 0.4974, 0.5183, 0.1785], ["S", "4e", 0.0335, 0.1768, 0.0722], ["S", "4e", 0.2759, 0.6877, 0.7139], ["S", "4e", 0.283, 0.1589, 0.811], ["S", "4e", 0.2943, 0.5487, 0.9978], ["S", "4e", 0.4603, 0.1585, 0.1004]], "relaxed_in": "r²SCAN", "starting_structure": "a measured one from the Crystallography Open Database"}, "values": {"sites": {"Ba": {"Vzz_1e21_V_per_m2": 6.42, "asymmetry": 0.03, "isotope": "137Ba", "quadrupole_coupling_size_MHz": 36.6, "highest_NQR_line_MHz": 18.3}, "U1": {"Vzz_1e21_V_per_m2": null}, "U2": {"Vzz_1e21_V_per_m2": null}, "S1": {"Vzz_1e21_V_per_m2": 1.94, "asymmetry": 0.96, "Vzz_axis": "at 82° to its shortest bond (to U)", "isotope": "33S", "quadrupole_coupling_size_MHz": 3.25, "highest_NQR_line_MHz": 1.86}, "S2": {"Vzz_1e21_V_per_m2": 1.57, "asymmetry": 0.13, "Vzz_axis": "at 70° to its shortest bond (to U)", "isotope": "33S", "quadrupole_coupling_size_MHz": 2.64, "highest_NQR_line_MHz": 1.32}, "S3": {"Vzz_1e21_V_per_m2": 2.39, "asymmetry": 0.76, "Vzz_axis": "towards a neighbouring U", "isotope": "33S", "quadrupole_coupling_size_MHz": 4.01, "highest_NQR_line_MHz": 2.19}, "S4": {"Vzz_1e21_V_per_m2": -0.95, "asymmetry": 0.75, "Vzz_axis": "at 74° to its shortest bond (to U)", "isotope": "33S", "quadrupole_coupling_size_MHz": 1.6, "highest_NQR_line_MHz": 0.87}, "S5": {"Vzz_1e21_V_per_m2": 1.68, "asymmetry": 0.42, "Vzz_axis": "at 41° to its shortest bond (to U)", "isotope": "33S", "quadrupole_coupling_size_MHz": 2.82, "highest_NQR_line_MHz": 1.45}}}, "ground_state": {"method": "r²SCAN", "program": "dft", "energy_above_hull_meV_per_atom": 0, "magnetic_order": "ferromagnetic"}, "notes_on_the_results": {"notes": ["In 10²¹ V/m², Vzz comes out as +9.79 (asymmetry 0.44) at U1 and −17.3 (asymmetry 0.80) at U2. That isn't given as a value, since the f shell may be partly filled, and this calculation can't be relied on for which of its orbitals are filled.", "By Löwdin's projections, S1's p orbital along the axis of Vzz holds 1.55 electrons, and the two across it 1.53 each on average; S3's p orbital along the axis of Vzz holds 1.53 electrons, and the two across it 1.54 each on average; S5's p orbital along the axis of Vzz holds 1.47 electrons, and the two across it 1.51 each on average. These counts move charge from anions to cations, so they compare only between sites with like neighbours, and to about 0.03 electron. In our tests an imbalance of under 0.2 electron followed the gradient poorly.", "Where the asymmetry is near 1, Vzz's sign and axis say little.", "The remaining notes are on the crystal's structure and ground state.", "The ground state's band edges weren't searched for again with spin–orbit coupling, so its gap with that may be too wide."]}, "run_times": {"this_property": ["r²SCAN single point with electric field gradients (32 atoms, 60 k-points, spin-polarised): 20 min on 16 vCPUs (AMD EPYC).", "r²SCAN single point (32 atoms, 60 k-points, spin-polarised): 21 min on 16 vCPUs (AMD EPYC).", "Together these used 11 vCPU-hours."]}}